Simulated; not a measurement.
{"formula": "HfTiNbPd", "space_group": "P4mm", "property": "Bader charges", "method": {"name": "r²SCAN, with Bader's analysis of the density", "program": "our DFT code", "known_error": "In our tests on over 100 crystals, our DFT code's and VASP's mean charges of an element differed by 0.01 e in the median, and by about 0.3 e at most, in perchlorates, where our DFT code's match a calculation with all the electrons."}, "notes": ["A Bader charge is not an oxidation state: in a salt it's usually smaller, and in an alloy it also counts how the atoms share the space.", "Our own script averages the atoms' charges, and gives any maximum of the density on a bond between two like atoms of a non-metal or metalloid to those atoms.", "Electrons between the atoms, as in an electride, count as an atom's unless the density has a maximum there.", "The values leave out spin–orbit coupling."], "structure": {"cell": {"a": 3.27, "c": 6.598}, "sites": [["Hf", "1a", 0, 0, 0], ["Ti", "1a", 0, 0, 0.5034], ["Nb", "1b", 0.5, 0.5, 0.2679], ["Pd", "1b", 0.5, 0.5, 0.7471]], "relaxed_in": "r²SCAN", "starting_structure": "a calculated one from the Alexandria database"}, "values": {"mean_charges_e": {"Hf": 1.02, "Ti": 1.02, "Nb": -0.58, "Pd": -1.46}, "mean_basin_volumes_Å3": {"Hf": 15.7, "Ti": 11.9, "Nb": 20.8, "Pd": 22.2}}, "ground_state": {"method": "r²SCAN", "program": "our DFT code", "energy_above_hull_meV_per_atom": 43, "magnetic_order": "none"}, "run_times": {"this_property": ["Our DFT code, r²SCAN single point with Bader charges (4 atoms, 2,800 k-points): 37 s on 4 vCPUs (AMD EPYC)."]}}